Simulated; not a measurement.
{"formula": "Tl4AgPu3S8", "space_group": "R-3m", "property": "magnetic ground state among collinear orders", "method": {"name": "r²SCAN+rVV10", "program": "dft", "known_error": "On compounds of Ce, Yb and the actinides in our tests, it told rightly whether a magnet has a net moment or is an antiferromagnet in 29 of 41, and gave moments to 30 of 43 that have no magnetic order."}, "notes": ["The moments are spins alone, and a site's is that within a sphere whose radius is about 0.4 of its atom's shortest bond.", "A label such as S1 counts that element's sites, in the structure's order.", "The values with spin–orbit coupling rest on a further run, with no atom moved and the spins started along c. All the others leave it out. A small change in an actinide's spin doesn't show that the coupling matters little.", "The polarisation is averaged over about 0.1 eV.", "A partly filled 5f shell has several states in r²SCAN, and a calculation can end in one that is up to 0.1 eV per atom above the lowest, with another gap and another ranking of the magnetic orders.", "The moments on plutonium are the spins alone, without the orbital moment, which opposes the spin and is usually as large or larger. The real moments on plutonium, and their order, may be quite different, or they may vanish. With five 5f electrons plutonium's real moment is about 1 μB at most, and with six it is zero, so a larger spin here doesn't mean a larger real moment.", "r²SCAN+rVV10 can give a metal moments that are too large, or that the real one lacks, and can choose the wrong order."], "caution": "Some of these results are doubtful; see the notes after them.", "structure": {"cell": {"a": 8.002, "c": 22.145}, "sites": [["Tl", "3a", 0, 0, 0], ["Tl", "9e", 0.5, 0, 0], ["Ag", "3b", 0, 0, 0.5], ["Pu", "9d", 0.5, 0, 0.5], ["S", "6c", 0, 0, 0.2348], ["S", "18h", 0.1627, 0.8373, 0.1]], "relaxed_in": "r²SCAN+rVV10", "starting_structure": "a calculated one from the Alexandria database"}, "values": {"magnetic_order": "ferromagnetic", "kind_of_order_is_decided_in_this_method": false, "net_moment_μB_per_formula_unit": 13.0, "magnetisation_T": 0.37, "site_moments_μB": {"Ag": -0.06, "Pu": 4.32, "S1": -0.08, "S2": -0.11}, "spin_polarisation_at_fermi_level_percent": 100, "whole_band_gap_of_the_insulating_spin_eV": 1.64, "with_spin_orbit": {"sizes_of_spin_moments_μB": {"Pu": 4.13}, "net_spin_moment_μB_per_formula_unit": 12.55}, "without_it_on_the_same_k_points": {"sizes_of_spin_moments_μB": {"Pu": 4.32}, "net_spin_moment_μB_per_formula_unit": 13.0}, "list_of_orders": [{"order": "parallel spins", "energy_meV_per_magnetic_atom": 0}, {"order": "spins opposed in none of the Pu–Pu pairs at 4.00 Å and half at 7.73 Å", "energy_meV_per_magnetic_atom": 0.8}, {"order": "spins opposed in none of the Pu–Pu pairs at 4.00 Å and all at 7.73 Å", "energy_meV_per_magnetic_atom": 26}, {"order": "spins opposed in 1/3 of the Pu–Pu pairs at 4.00 Å and 1/3 at 7.73 Å", "energy_meV_per_magnetic_atom": 27}]}, "ground_state": {"method": "r²SCAN+rVV10", "program": "dft", "energy_above_hull_meV_per_atom": 41}, "notes_on_the_results": {"notes": ["By their coarse meshes of k-points, the list's energies can be several meV off.", "The magnetic order is undecided, since the lowest states are too close to rank with confidence. One of them has opposed spins and no net moment, and the values are for another.", "This is the lowest state found from six collinear starts. The list's distances and energies, per Pu, are from rougher runs with fewer k-points, on the structure relaxed from parallel spins. With the two compared states relaxed and with the full k-points, the best other state lies 0.8 meV per Pu higher. The best other state turns over less often than the simplest orders do, as with two layers up and two down, or unevenly, as with one spin in four. Against parallel spins, the lowest of the simplest lies at +18.8 meV per Pu with the full k-points. The list leaves out further states, from +36 up.", "It is a half-metal, with its gap in the minority spin. r²SCAN puts the filled 5f levels of plutonium too high and the empty ones too low, which can close a gap, and then makes its magnetic order and spin polarisation unreliable.", "Spin–orbit coupling takes the ground state's density of states at the Fermi level from 0.56 to 0.71 per eV per atom. So large a change may come from a sharp peak, and is then unreliable."]}}